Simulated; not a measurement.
{"formula": "BaCuTeF", "space_group": "P4/nmm", "property": "phonon spectrum", "method": {"name": "harmonic phonons by finite displacements in r²SCAN", "program": "Our DFT code for the forces and phonopy 4.13 for the interpolation, with our own scripts for the force constants and sums", "known_error": "In our tests of r²SCAN, 11 of 136 crystals with a measured structure had an imaginary mode, and in 7 crystals whose lowest mode was at 20i to 73i cm⁻¹, VASP's lay within 9 cm⁻¹ of it."}, "notes": ["The force constants are from frozen waves at 8 distinct wavevectors, on a superlattice that is at least 12 Å across.", "The LO–TO splitting is from Born charges and ε∞ found by perturbation theory in our DFT code with r²SCAN.", "The optical frequencies at Γ are without the shift of the longitudinal modes.", "The zone's boundary is listed only where a wave doubles the cell.", "The dispersion's lines are in the reciprocal axes of the conventional cell, and run from Γ up to the wave that doubles the primitive cell. A point with * is interpolated, which is least sure for the lowest branches, and can make a real mode imaginary. At ζ = 0 the longitudinal modes have their shift for that direction.", "A negative frequency is an imaginary one.", "The values leave out spin–orbit coupling.", "The remaining notes are on the crystal's structure and ground state.", "r²SCAN puts Cu's and Ag's filled d levels too high, so such a compound's gap is typically 0.6 to 1.1 eV too narrow, and can close.", "With spin–orbit coupling a gap in r²SCAN is usually too narrow, so it needn't be nearer the real one than the gap without."], "caution": "Some of these results are doubtful; see the notes after them.", "values": {"has_imaginary_modes": true, "most_imaginary_frequency_cm-1": -32, "most_imaginary_at": "Z", "highest_frequency_cm-1": 328, "optical_frequencies_at_gamma_cm-1": [-26, -26, 69, 69, 71, 89, 89, 99, 114, 114, 115, 125, 135, 135, 140, 198, 198, 200, 239, 239, 249], "highest_longitudinal_frequency_at_gamma_cm-1": 328, "frequencies_at_zone_boundary_cm-1": {"Z": [-32, -32, 39, 39, 47, 56, 56, 57, 91, 91, 100, 115, 115, 125, 134, 134, 134, 139, 199, 199, 199, 239, 239, 328], "M": [33, 33, 64, 64, 78, 78, 90, 90, 94, 94, 121, 121, 131, 131, 136, 136, 142, 142, 185, 185, 204, 204, 272, 272], "A": [33, 33, 67, 67, 78, 78, 89, 89, 90, 90, 125, 125, 134, 134, 136, 136, 138, 138, 185, 185, 204, 204, 271, 271], "X": [34, 34, 40, 40, 76, 76, 77, 77, 82, 82, 123, 123, 123, 123, 131, 131, 143, 143, 209, 209, 219, 219, 245, 245], "R": [34, 34, 51, 51, 64, 64, 77, 77, 80, 80, 123, 123, 128, 128, 133, 133, 140, 140, 209, 209, 219, 219, 246, 246]}, "dispersion_cm-1": {"(ζ, 0, 0)": {"ζ = 0": [-26, -26, 0, 0, 0, 69, 70, 71, 89, 89, 99, 114, 115, 125, 130, 135, 135, 140, 198, 200, 232, 239, 239, 249], "ζ = 1/8*": [-19, -16, 16, 32, 35, 65, 67, 69, 88, 98, 98, 115, 117, 124, 132, 134, 137, 137, 200, 200, 234, 235, 238, 248], "ζ = 1/4*": [16, 29, 32, 54, 54, 58, 70, 70, 86, 95, 114, 117, 117, 124, 132, 132, 138, 140, 201, 204, 224, 234, 239, 248], "ζ = 3/8*": [29, 35, 43, 46, 58, 72, 72, 82, 86, 89, 115, 120, 124, 128, 129, 132, 141, 142, 204, 211, 215, 227, 242, 247], "ζ = 1/2": [34, 34, 40, 40, 76, 76, 77, 77, 82, 82, 123, 123, 123, 123, 131, 131, 143, 143, 209, 209, 219, 219, 245, 245]}, "(ζ, ζ, 0)": {"ζ = 0": [-26, -26, 0, 0, 0, 69, 70, 71, 89, 89, 99, 114, 115, 125, 130, 135, 135, 140, 198, 200, 232, 239, 239, 249], "ζ = 1/24*": [-26, -22, 11, 15, 15, 69, 69, 70, 90, 90, 99, 115, 115, 125, 131, 135, 135, 139, 198, 200, 233, 238, 238, 249], "ζ = 1/8*": [-18, 27, 31, 39, 42, 61, 62, 73, 95, 96, 97, 118, 118, 123, 133, 135, 136, 137, 196, 201, 231, 232, 240, 251], "ζ = 1/4": [21, 35, 54, 56, 61, 62, 81, 82, 90, 100, 111, 117, 122, 125, 133, 136, 138, 140, 192, 202, 215, 220, 255, 260], "ζ = 3/8*": [26, 30, 63, 63, 72, 80, 83, 88, 92, 97, 120, 126, 128, 129, 131, 137, 139, 140, 187, 194, 203, 211, 267, 269], "ζ = 1/2": [33, 33, 64, 64, 78, 78, 90, 90, 94, 94, 121, 121, 131, 131, 136, 136, 142, 142, 185, 185, 204, 204, 272, 272]}, "(0, 0, ζ)": {"ζ = 0": [-26, -26, 0, 0, 0, 69, 69, 83, 89, 89, 99, 114, 114, 115, 135, 135, 136, 140, 198, 198, 200, 239, 239, 328], "ζ = 1/8*": [-28, -28, 13, 15, 15, 68, 68, 81, 89, 89, 99, 114, 114, 116, 135, 135, 136, 140, 198, 198, 200, 239, 239, 328], "ζ = 1/4*": [-30, -30, 26, 26, 27, 64, 64, 74, 90, 90, 99, 115, 115, 120, 134, 134, 136, 140, 198, 198, 200, 239, 239, 328], "ζ = 3/8*": [-32, -32, 35, 35, 39, 59, 59, 64, 91, 91, 99, 115, 115, 124, 134, 134, 134, 140, 199, 199, 199, 239, 239, 328], "ζ = 1/2": [-32, -32, 39, 39, 47, 56, 56, 57, 91, 91, 100, 115, 115, 125, 134, 134, 134, 139, 199, 199, 199, 239, 239, 328]}}, "density_of_states": {"bin_width_cm-1": 20, "percent_of_modes": [1, 8, 6, 13, 12, 5, 24, 4, 0, 4, 9, 4, 5, 2, 0, 0, 0], "percent_imaginary": 0.9}, "mean_frequency_cm-1": null, "zero_point_energy_meV_per_atom": null, "vibrational_entropy_J_per_K_mol_atoms": null, "isochoric_heat_capacity_J_per_K_mol_atoms": null}, "structure": {"origin_choice": 2, "cell": {"a": 4.422, "c": 9.415}, "sites": [["Ba", "2c", 0.25, 0.25, 0.3433], ["Cu", "2a", 0.75, 0.25, 0], ["Te", "2c", 0.25, 0.25, 0.8401], ["F", "2b", 0.75, 0.25, 0.5]], "relaxed_in": "r²SCAN", "starting_structure": "a calculated one from the Materials Project"}, "ground_state": {"method": "r²SCAN", "program": "our DFT code", "energy_above_hull_meV_per_atom": 0, "magnetic_order": "none"}, "notes_on_the_results": {"notes": ["There are imaginary modes at 2 of the 8 wavevectors that were calculated. The lowest calculated mode is 32i cm⁻¹ at Z. It has 49% of its kinetic energy on Cu, 35% on Te and 14% on Ba, and moves the atoms mostly perpendicular to c. Cu moves furthest. So the crystal would distort at 0 K, unless zero-point motion prevents it. Heat can make such a structure stable, which harmonic phonons can't show.", "The sums over the modes don't count as values, since they need every mode to be real. With every imaginary mode, which is 0.9% of all, taken as a real one of the same size, the sums over the zone give a mean frequency of 125 cm⁻¹, a zero-point energy of 23.2 meV per atom, and at 298 K an entropy of 42.6 and a heat capacity of 24.0 J/(K·mol of atoms). The lowest gap in the spectrum runs from 145 to 185 cm⁻¹."]}, "run_times": {"this_property": ["Our DFT code, r²SCAN single point, 9 runs (8 atoms, 128 k-points): 15 to 28 s each on 4 vCPUs (AMD EPYC), summing to 3.4 min.", "Our DFT code, r²SCAN single point, 24 runs: from 15 s (16 atoms, 64 k-points) to 42 s (32 atoms, 32 k-points) on 16 vCPUs (AMD EPYC), summing to 9.2 min.", "Our DFT code, r²SCAN DFPT permittivity and Born charges with their ground state (8 atoms, 128 k-points, further k-points of its own for the field's response): 32 s on 16 vCPUs (AMD EPYC).", "phonopy, phonon spectrum and thermal properties from given force constants (8 atoms): 2 s on 4 vCPUs (AMD EPYC).", "phonopy, phonon density of states from given force constants (8 atoms): 1 s on 4 vCPUs (AMD EPYC).", "phonopy, phonon dispersion from given force constants (8 atoms): 2 s on 4 vCPUs (AMD EPYC).", "Together these used 2.8 vCPU-hours."]}}